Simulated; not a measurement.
{"formula": "Li3NpO4", "space_group": "I4/mmm", "property": "altermagnetism and spin splitting", "method": {"name": "r²SCAN+U (U = 1 eV on Np)", "program": "dft", "known_error": "Its classing of a given order agreed with a second analysis for all 137 antiferromagnets in our tests, so it is as sure as the calculated order and structure."}, "notes": ["The values leave out spin–orbit coupling.", "The remaining notes are on the crystal's structure and ground state.", "The moments on neptunium are the spins alone, without the orbital moment, which opposes the spin and is usually as large or larger. The real moments on neptunium, and their order, may be quite different, or they may vanish.", "With spin–orbit coupling a gap in r²SCAN+U is usually too narrow, so it needn't be nearer the real one than the gap without.", "r²SCAN+U can choose the wrong magnetic order, or give one to a crystal that really has none."], "caution": "The crystal's structure or ground state is in some doubt; see the notes after the results.", "structure": {"cell": {"a": 4.487, "c": 8.275}, "sites": [["Li", "2a", 0, 0, 0], ["Li", "4d", 0, 0.5, 0.25], ["Np", "2b", 0, 0, 0.5], ["O", "4c", 0, 0.5, 0], ["O", "4e", 0, 0, 0.2618]], "relaxed_in": "r²SCAN+U (U = 1 eV on Np)", "starting_structure": "a guess, made by putting other elements into another crystal's structure, and relaxing or resizing it with learned potentials"}, "values": {"is_altermagnet": false, "largest_spin_moment_within_a_sphere_μB": 1.71}, "ground_state": {"method": "r²SCAN+U", "program": "dft", "energy_above_hull_meV_per_atom": 10, "magnetic_order": "antiferromagnetic"}, "notes_on_the_results": {"notes": ["In the calculated order, spins are opposed in all of the Np–Np pairs at 4.49 Å and in half at 5.21 Å. The real crystal's pattern can be another.", "It isn't an altermagnet, since a translation takes one spin's atoms to the other's, which makes the two spins' bands the same at every k-point. None of the orders that were searched is one.", "The remaining notes are on the crystal's structure and ground state.", "Learned potentials relaxed some other structures of this formula and put them higher, and DFT didn't calculate them, so one may still be lower.", "An order of the f orbitals strains the crystal by up to 0.6% and shifts atoms by up to 0.04 Å, which is averaged out in the structure that is given."]}}